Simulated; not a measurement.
{"formula": "Fe2Sc3B2N3", "space_group": "I4/mmm", "property": "orbital make-up of the electronic states", "method": {"name": "r²SCAN, with Löwdin's projections of the states", "program": "our DFT code", "known_error": "In our tests on 61 crystals, our DFT code and VASP agreed within 0.05 eV on a centre and 1 point on a share nine times in ten, but another choice of orbitals often changes a share by 10 to 60% of itself, and typically moves a centre by 0.1 eV, or by 0.3 for an early metal's d and 0.7 for a metal's p."}, "notes": ["Our DFT code projects the states on free atoms' orbitals, made orthogonal by Löwdin's method, and our own script averages over energy, so counts and shares are approximate.", "A shell's centre is the mean energy of the middle 80% of its filled states, over all its element's atoms, and its marks are the means around their 10% and 90% points. Its count includes its share of the bonds, so a formally empty shell has one too.", "What a shell has below the lowest energy that is counted, as in the 2s bands of N, O and F, is left out, so its count can be short.", "Energies are from the Fermi level, and states are counted down to −12 eV. A shell may have gaps between its marks, so its centre is a mean and needn't be a level. Weight in a distant band can pull a mark far out, and the centre too.", "Densities of states are of both spins, and are converged to about 5%, except beside narrow peaks and in dips. Those at the Fermi level are averaged over about 0.1 eV, so beside a steep edge they take in its tail.", "The rest of the states lies in shells that aren't named, such as most elements' outer s, or in no orbital, as between the atoms. Most metals' empty p shells aren't projected on, so their neighbours' counts and shares take in part of that weight.", "The d shell of Sc is wide enough to take in part of the neighbours' states, so its weight in the filled states and at the Fermi level can be too high.", "The remaining notes are on the crystal's structure and ground state.", "r²SCAN can give a metal moments that are too large, or that the real one lacks, and can choose the wrong order."], "caution": "The crystal's structure or ground state is in some doubt; see the notes after the results.", "structure": {"cell": {"a": 3.254, "c": 19.663}, "sites": [["Fe", "4d", 0, 0.5, 0.25], ["Sc", "2a", 0, 0, 0], ["Sc", "4e", 0, 0, 0.3844], ["B", "4e", 0, 0, 0.1827], ["N", "2b", 0, 0, 0.5], ["N", "4e", 0, 0, 0.1085]], "relaxed_in": "r²SCAN", "starting_structure": "a calculated one from the Alexandria database"}, "values": {"filled_shells": {"Fe 3d": {"electrons_per_atom": 6.8, "centre_eV": -2.55, "lower_mark_eV": -5.2, "upper_mark_eV": -1.0}, "Sc 3d": {"electrons_per_atom": 1.5, "centre_eV": -3.66, "lower_mark_eV": -6.8, "upper_mark_eV": -1.1}, "B 2p": {"electrons_per_atom": 2.4, "centre_eV": -4.61, "lower_mark_eV": -7.2, "upper_mark_eV": -1.1}, "N 2p": {"electrons_per_atom": 4.2, "centre_eV": -4.43, "lower_mark_eV": -7.0, "upper_mark_eV": -2.1}}, "states_at_the_fermi_level_per_eV_per_atom": 0.25, "mean_states_per_eV_per_atom_in_ranges_from_the_fermi_level": {"−1.5 to 0 eV": 0.36, "−0.3 to 0 eV": 0.2, "0 to 0.3 eV": 0.28, "0 to 1.5 eV": 0.34}, "shares_at_the_fermi_level_percent": {"Fe 3d": 44, "Sc 3d": 26, "B 2p": 16, "N 2p": 7, "the rest": 7}, "states_at_the_fermi_level_per_eV_per_atom_of_its_element": {"Fe 3d": 0.54, "Sc 3d": 0.22, "B 2p": 0.2, "N 2p": 0.057}}, "ground_state": {"method": "r²SCAN", "program": "our DFT code", "energy_above_hull_meV_per_atom": 111, "magnetic_order": "ferromagnetic", "kind_of_order_is_decided_in_this_method": false}, "notes_on_the_results": {"notes": ["Within 1.5 eV of the Fermi level the density of states, per eV and atom and averaged over about 0.1 eV, is highest (0.63) at −1.20 eV. Within 1.5 eV of the Fermi level it is lowest (0.17) at −0.40 eV.", "The remaining notes are on the crystal's structure and ground state.", "The magnetic order is undecided, since the lowest states are too close to rank with confidence."]}, "run_times": {"this_property": ["Our DFT code, r²SCAN single point with density of states (10 atoms, 11×11×11 k-mesh, 20×20×20 k-mesh for the density of states, spin-polarised): 56 s on 16 vCPUs (AMD EPYC)."]}}